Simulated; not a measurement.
{"formula": "Zr4MoCu3", "space_group": "P4/mmm", "property": "plasma frequency and Fermi velocity", "method": {"name": "r²SCAN", "program": "The DFT code and BoltzTraP2 26.3.1", "known_error": "In our tests on 28 metals, its plasma frequencies missed the measured ones by 13% in the median and were mostly too high, most of all in the magnets Fe and FeSn, at 1.7 and 2.6 times the measured."}, "notes": ["BoltzTraP2 interpolated the bands from 3364 irreducible k-points. The sums over the Fermi surface are at 300 K, without spin–orbit coupling. The plasma frequency is Drude's, unscreened. All electrons are taken to have one mean free path λ, which isn't calculated. Correlations that make electrons heavier are left out.", "These are the figures of the magnetic order that is given, and can change much with that order.", "The remaining notes are on the crystal's structure and ground state.", "r²SCAN can give a metal moments that are too large, or that the real one lacks, and can choose the wrong order."], "values": {"plasma_frequency_eV": 3.66, "rms_fermi_velocity_1e5_m_per_s": 3.75, "resistivity_times_mean_free_path_1e-16_ohm_m2": 14.6, "lowest_plasma_frequency_eV": 2.38, "highest_plasma_frequency_eV": 4.15, "resistivity_times_mean_free_path_along_best_axis_1e-16_ohm_m2": 11.6, "resistivity_times_mean_free_path_along_worst_axis_1e-16_ohm_m2": 30.4}, "structure": {"cell": {"a": 3.312, "c": 12.925}, "sites": [["Zr", "2g", 0, 0, 0.1243], ["Zr", "2g", 0, 0, 0.3758], ["Mo", "1c", 0.5, 0.5, 0], ["Cu", "1d", 0.5, 0.5, 0.5], ["Cu", "2h", 0.5, 0.5, 0.2491]], "relaxed_in": "r²SCAN", "starting_structure": "a calculated one from the Alexandria database"}, "ground_state": {"method": "r²SCAN", "program": "dft", "energy_above_hull_meV_per_atom": 55, "magnetic_order": "antiferromagnetic"}, "notes_on_the_results": {"notes": ["The plasma frequency is 4.15 eV in the ab plane and 2.38 along c, with a root mean square of 3.66. On their own k-mesh, these sums have 0.65 states per eV and atom at the Fermi level.", "The resistivity times λ is 11.6 × 10⁻¹⁶ Ω m² in the ab plane and 30.4 along c, with a harmonic mean of 14.6."]}, "run_times": {"this_property": ["r²SCAN single point with band energies, 24 runs (16 atoms, 338 k-points, spin-polarised): from 31 s (bands at 45 k-points) to 2.8 min (bands at 337 k-points) on 16 vCPUs, summing to 30 min.", "BoltzTraP2, band interpolation and Boltzmann transport, 5 runs (16 atoms, 28 bands): from 7 s (45 irreducible k-points) to 20 s (1,260 irreducible k-points) on 4 vCPUs (AMD EPYC), summing to 52 s.", "BoltzTraP2, band interpolation and Boltzmann transport (16 atoms, 28 bands, 3,364 irreducible k-points): 93 s on 32 vCPUs (AMD EPYC).", "Together these used 8.9 vCPU-hours."]}}